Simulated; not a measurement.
{"step": "C2H4* → CH2CH* + H*", "face": "IrSi(011)", "about": "Part of a network of reactions for the thermal atomic layer deposition of IrSi on itself. The slab was cut from the crystal at rev-vdW-DF2's lattice (a = 5.556, b = 3.295, c = 6.265 Å), and is 7.4 Å thick, with its lowest 50% of atoms held and Si outermost. In rev-vdW-DF2 it had the lowest surface energy, by only 1 to 3%, of 38 endings of 9 low-index faces that aren't polar, each in its smallest cell, at chemical potentials midway between those of the film's equilibria with its two neighbouring solids. In rev-vdW-DF2's tests of this slab with Cl, CO and an adatom, a finer k-mesh than the energies' moved an energy of adsorption by up to 0.03 eV (1.6%), and more held layers by 0.07 eV (4.1%), where the percentages are of those energies' mean size.", "method": "Plane-wave PAW DFT in our DFT code. rev-vdW-DF2 made the structures and vibrations, from starts that learned potentials proposed, and r²SCAN+rVV10, optB88-vdW and RPBE are single points on those structures. optB88-vdW is close kin to rev-vdW-DF2, so their agreement shows little, and RPBE has no dispersion, so it binds large fragments too weakly. A star marks what is adsorbed. Each fragment is alone in its cell on a clean face, where a film that grows is crowded and rough. Energies are electronic, with no zero-point energy unless they say so. The slab is Ir48Si48, with its lowest 48 atoms held, in a cell of 1.57 nm² by 22.5 Å, with a dipole correction. Its k-mesh is 2×2 shifted for structures and 2×2 shifted for energies, which are extrapolated from a Gaussian smearing of 0.2 eV. Each energy had a search for lower electronic states. rev-vdW-DF2's also tested for a magnet, and the other methods have spin only where it found one. Wavenumbers are with the slab held still, so by the reduced mass the stretch of a bond to one of its atoms is too low, by up to about half where that atom is much the lighter. Reactants and products are each at their lowest found, and apart, from runs that aren't among those timed here. Free molecules and solids were relaxed in rev-vdW-DF2 too, in cells and meshes of their own, and each method has one cutoff for them and the slab. Atoms count as bonded within 1.22 times the sum of their covalent radii plus 0.1 Å, and hollows of different stacking aren't told apart.", "search": "The learned potential PET-MAD began 18 scans and 40 guesses with the bonds half made, and refined the lowest, which it also tried at 24 other places. Another learned potential climbed from 32 copies of the lowest tops. DFT tried 4 of the lowest paths, and a lower one may exist. Moves between sites and conformers are taken to be faster than the step. One calculator jumped between all these structures, which is the likely cause of any warning on its trajectory's energy.", "known_errors": ["Against 15 barriers of small molecules on Ru, Rh, Ir and NiAl, derived from measurements (three are those of functionals that match molecular beams, one of them RPBE), the mean absolute error was 0.41 eV (46% of the mean size) in rev-vdW-DF2, 0.50 (55%) in r²SCAN+rVV10, 0.35 (39%) in optB88-vdW and 0.16 (18%) in RPBE. On average rev-vdW-DF2 put the 7 from the gas 0.56 eV (77%) too low, the 5 splittings on the surface 0.29 eV (31%) too low and the 3 recombinations 0.28 eV (22%) too high. In rev-vdW-DF2, 29 differences between them of over 0.2 eV (0.87 on average) were 58% off, and 86% had the right sign. So rev-vdW-DF2 missed our pass mark (0.2 eV and 25%, with differences under 50% off and 85% right in sign). RPBE met it. Trends between faces are barely tested. No measured case had a halogen, a precursor or a large ligand, or was on Mo or a silicide.", "A random 162 steps were searched again on PET-MAD alone, about three times as hard and from another seed. In rev-vdW-DF2 its top was over 0.1 eV lower (about 14% of a typical barrier) in 24, and that much higher in 11. Only 10 of the lower ones were converged saddles that lead to the products, and those were at most 0.5 eV lower.", "As a test of the program alone, VASP made r²SCAN+rVV10 single points on the same structures for 1099 steps of smaller fragments without spin. Its barriers differed from our DFT code's by a mean 0.004 eV (0.6% of their mean size), and by at most 0.03."], "outcome": "The top is a saddle that was converged on DFT's forces, with a negative curvature along its mode. DFT relaxations from its two sides gave the structures before and after it. Those could stop at 0.05 eV/Å, so either may be a shelf and no true minimum.", "top_above_the_reactants_eV": {"rev-vdW-DF2": 0.71, "r²SCAN+rVV10": 0.79, "optB88-vdW": 0.77, "RPBE": 0.77, "range": "0.08 eV, 11% of their mean size (0.08 eV without RPBE)"}, "top_above_the_free_molecule_eV": {"rev-vdW-DF2": -0.45, "r²SCAN+rVV10": -0.65, "optB88-vdW": -0.31, "RPBE": 0.3, "range": "0.95 eV, 222% of their mean size (0.34 eV without RPBE)", "signs": "differ, but only by RPBE's"}, "reaction_energy_eV": {"rev-vdW-DF2": 0.15, "r²SCAN+rVV10": -0.01, "optB88-vdW": 0.28, "RPBE": 0.21, "range": "0.29 eV, 178% of their mean size (0.29 eV without RPBE)", "signs": "too near zero to tell"}, "rates": {"about": "By transition-state theory, at kT/h over the highest in free energy of the top and the two sides, with no tunnelling, diffusion or count of equivalent paths. Where two fragments meet, a constant is per site, and is to be multiplied by both coverages. The adsorbate's atoms vibrate harmonically on a rigid slab, with imaginary modes and those under 50 cm⁻¹ raised to that, which understates the entropy of what is loosely bound.", "°C": [200, 300, 400], "forward": {"rev-vdW-DF2_zero_point_change_to_the_top_eV": -0.14, "rev-vdW-DF2_prefactor_over_the_top_at_300_°C_per_s": "4.6e+12", "log10_rate_constant_per_s": {"rev-vdW-DF2": [6.5, 7.6, 8.4], "r²SCAN+rVV10": [5.7, 6.9, 7.8], "optB88-vdW": [5.8, 7.1, 8.0], "RPBE": [5.8, 7.1, 7.9], "range": [0.8, 0.7, 0.6], "range_without_RPBE": [0.8, 0.7, 0.6]}}, "backward": {"rev-vdW-DF2_zero_point_change_to_the_top_eV": -0.02, "rev-vdW-DF2_prefactor_over_the_top_at_300_°C_per_s": "7.9e+12", "log10_rate_constant_per_s": {"rev-vdW-DF2": [7.2, 8.2, 8.9], "r²SCAN+rVV10": [4.6, 6.1, 7.1], "optB88-vdW": [7.9, 8.8, 9.4], "RPBE": [7.1, 8.2, 8.9], "range": [3.3, 2.7, 2.3], "range_without_RPBE": [3.3, 2.7, 2.3]}}, "from_the_gas": {"about": "Of an ideal gas that is trapped at every collision, and then either leaves or takes this step, on 15 sites a nm².", "collisions_per_site_and_s_at_10_Pa": [15000.0, 14000.0, 13000.0], "log10_chance_per_collision": {"rev-vdW-DF2": [0.0, -0.2, -0.5], "r²SCAN+rVV10": [0.0, 0.0, 0.0], "optB88-vdW": [-0.6, -1.1, -1.4], "RPBE": [-6.9, -6.4, -6.0], "range": [6.9, 6.4, 6.0], "range_without_RPBE": [0.6, 1.1, 1.4]}}}, "in_rev-vdW-DF2": {"apart": {"C2H4*": "C to 1 Si; C to 1 Ir", "CH2CH*": "C to 1 Ir and 1 Si; C to 1 Si", "H*": "H to 1 Ir"}, "along_the_path": {"before": {"eV_against_the_top_on_the_structures_mesh": -0.72, "parting_C4–H6_Å": 1.1, "bonded": "C to 1 Si; C to 1 Ir"}, "top": {"eV_against_the_top_on_the_structures_mesh": 0.0, "parting_C4–H6_Å": 1.67, "bonded": "C to 1 Si; C to 2 Ir; H to 1 Ir"}, "after": {"eV_against_the_top_on_the_structures_mesh": -0.22, "parting_C4–H6_Å": 2.43, "bonded": "C to 1 Si; C to 2 Ir; H to 1 Ir"}}, "at_the_top": {"bonds_to_the_slab_Å": {"C1–Si(s)": [1.92], "C4–Ir(s)": [2.13, 2.19], "H6–Ir(s)": [1.66]}, "own_bonds_Å": {"C1–H2": 1.1, "C1–H3": 1.1, "C1–C4": 1.54, "C4–H5": 1.1}, "bader_charge_e": -0.76, "bader_charges_e": {"C1": -0.61, "H2": 0.02, "H3": 0.03, "C4": -0.22, "H5": 0.04, "H6": -0.02}, "work_function_eV": {"clean": 4.95, "with_it": 4.72}, "d_band_centre_of_the_bonded_atoms_when_clean_eV": -2.1, "largest_move_of_a_slab_atom_Å": 0.41, "wavenumbers_cm-1": "720i 154 304 368 453 509 595 678 945 962 1041 1086 1197 1363 1923 2939 2993 3004", "structure_Å": "C1 0.00 0.00 1.72; H2 -0.31 0.70 2.51; H3 0.07 -1.01 2.15; C4 1.28 0.52 1.05; H5 1.81 1.26 1.67; H6 2.37 -0.70 1.41; Si(s) -1.15 0.11 0.18; Ir(s) 0.81 1.31 -0.87; Ir(s) 2.75 -0.52 -0.20"}}, "notes": ["No barrier was sought between the gas and its adsorbed state."], "run_times": ["a search for a fragment's poses with the learned potential PET-MAD (102 atoms): 250 s on 16 vCPUs (Intel Xeon).", "a search for a step's saddles with the learned potential PET-MAD (102 atoms): 1,095 s on 16 vCPUs (AMD EPYC).", "rev-vdW-DF2 search for a saddle and its ends in our DFT code, with the learned potential PET-MAD choosing the steps, 2 runs (102 atoms): 762 to 1,071 s each on 16 vCPUs (AMD EPYC).", "rev-vdW-DF2 relaxation of a slab in our DFT code (96 atoms): 55 s on 16 vCPUs (AMD EPYC).", "rev-vdW-DF2 single point on a slab in our DFT code, with a search for lower electronic states, 3 runs (96 to 102 atoms): 24 to 441 s each on 16 vCPUs (AMD EPYC, Intel Xeon).", "r²SCAN+rVV10 single point on a slab in our DFT code, with a search for lower electronic states, 2 runs (96 to 102 atoms): 126 to 184 s each on 16 vCPUs (AMD EPYC).", "optB88-vdW single point on a slab in our DFT code, with a search for lower electronic states, 2 runs (96 to 102 atoms): 24 to 56 s each on 16 vCPUs (AMD EPYC).", "RPBE single point on a slab in our DFT code, with a search for lower electronic states, 2 runs (96 to 102 atoms): 22 to 29 s each on 16 vCPUs (AMD EPYC).", "searches for saddles and their ends with a learned potential, and not DFT (102 atoms): 17 s on one shared H100.", "rev-vdW-DF2 force constants of an adsorbate by finite differences in our DFT code (102 atoms): 588 s on 16 vCPUs (AMD EPYC)."]}